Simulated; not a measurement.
{"formula": "BaSrCa2Pt", "space_group": "P4/mmm", "property": "electric field gradients and quadrupole couplings", "method": {"name": "r²SCAN", "program": "dft", "known_error": "These runs use's own PAW data, which differ from the ground state's."}, "notes": ["The gradients are for atoms at rest. Vzz is the tensor's principal value of largest size. A coupling is the size of eQVzz/h, for the isotope's tabulated quadrupole moment Q (Stone, IAEA, INDC(NDS)-0833, 2021).", "Spin–orbit coupling is left out, which can move the gradients at and beside Pt. In our tests it moved some heavy elements' by next to nothing, and Bi's in Bi₂Se₃ by over half.", "We haven't compared a gradient at Pt with measurement, so the known error doesn't cover it."], "caution": "Some of these results are doubtful; see the notes after them.", "values": {"sites": {"Ba": {"Vzz_1e21_V_per_m2": -9.32, "asymmetry": 0.0, "isotope": "137Ba", "quadrupole_coupling_size_MHz": 53.2, "highest_NQR_line_MHz": 26.6}, "Sr": {"Vzz_1e21_V_per_m2": -1.09, "asymmetry": 0.0, "isotope": "87Sr", "quadrupole_coupling_size_MHz": 8.03, "highest_NQR_line_MHz": 1.34}, "Ca": {"Vzz_1e21_V_per_m2": -4.35, "asymmetry": 0.01, "isotope": "43Ca", "quadrupole_coupling_size_MHz": 4.29, "highest_NQR_line_MHz": 0.919}, "Pt": {"Vzz_1e21_V_per_m2": 8.61, "asymmetry": 0.0, "Vzz_axis": "along c (towards a neighbouring Ba)"}}}, "structure": {"cell": {"a": 5.789, "c": 6.18}, "sites": [["Ba", "1a", 0, 0, 0], ["Sr", "1c", 0.5, 0.5, 0], ["Ca", "2e", 0, 0.5, 0.5], ["Pt", "1b", 0, 0, 0.5]], "relaxed_in": "r²SCAN", "starting_structure": "a calculated one from the Alexandria database"}, "ground_state": {"method": "r²SCAN", "program": "dft", "energy_above_hull_meV_per_atom": null, "magnetic_order": null}, "notes_on_the_results": {"notes": ["By Löwdin's projections in the DFT code, Pt's d orbitals hold 9.21 electrons, and dxy + dx²−y² − (dxz + dyz)/2 − dz² is +0.01, with z along the axis of Vzz. These counts move charge from anions to cations, so they compare only between sites with like neighbours, and to about 0.03 electron. A positive imbalance makes Vzz more positive, but uneven p orbitals, which aren't counted, often outweigh it.", "The gradient at Pt is what is left of large parts that cancel.", "At Ba, Sr and Ca, a coarser mesh of k-points may change the gradient by up to a quarter, or by 0.04 × 10²¹ V/m² where it is small.", "The remaining notes are on the crystal's structure and ground state.", "We don't give the energy above the hull, which is in doubt."]}, "run_times": {"this_property": ["r²SCAN single point with electric field gradients (5 atoms, 1,800 k-points): 51 s on 4 vCPUs (Intel Xeon).", "r²SCAN single point with electric field gradients on a coarser k-mesh as a check (5 atoms, 896 k-points): 15 s on 4 vCPUs (Intel Xeon).", "r²SCAN single point (5 atoms, 432 k-points): 21 s on 4 vCPUs (Intel Xeon).", "Together these used 5.8 vCPU-minutes."]}}